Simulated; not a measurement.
{"formula": "Mg2Ag2Zn3", "space_group": "C2/m", "property": "Bader charges", "method": {"name": "r²SCAN, with Bader's analysis of the density", "program": "our DFT code", "known_error": "In our tests on over 100 crystals, our DFT code's and VASP's mean charges of an element differed by 0.01 e in the median, and by about 0.3 e at most, in perchlorates, where our DFT code's match a calculation with all the electrons."}, "notes": ["Sites are numbered by element in the order of the structure's list, and are given only where an element's atoms differ by 0.05 e or more.", "A Bader charge is not an oxidation state: in a salt it's usually smaller, and in an alloy it also counts how the atoms share the space.", "Our own script averages the atoms' charges, and gives any maximum of the density on a bond between two like atoms of a non-metal or metalloid to those atoms.", "Electrons between the atoms, as in an electride, count as an atom's unless the density has a maximum there."], "values": {"mean_charges_e": {"Mg": 1.55, "Ag": -1.11, "Zn": -0.3}, "charges_of_unlike_sites_e": {"Zn1": -0.05, "Zn2": -0.42}, "mean_basin_volumes_Å3": {"Mg": 6.9, "Ag": 25.7, "Zn": 18.7}}, "structure": {"cell": {"a": 9.226, "b": 4.383, "c": 6.415, "beta": 110.77}, "sites": [["Mg", "4i", 0.3559, 0, 0.2516], ["Ag", "4i", 0.3567, 0, 0.7983], ["Zn", "2a", 0, 0, 0], ["Zn", "4i", 0.1113, 0, 0.4304]], "relaxed_in": "r²SCAN", "starting_structure": "a calculated one from the Alexandria database"}, "ground_state": {"method": "r²SCAN", "program": "our DFT code", "energy_above_hull_meV_per_atom": 60, "magnetic_order": "none"}, "run_times": {"this_property": ["Our DFT code, r²SCAN single point with Bader charges (7 atoms, 800 k-points): 14 s on 16 vCPUs (AMD EPYC)."]}}